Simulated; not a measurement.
{"formula": "Sr2Cu(BO3)2", "space_group": "P2_1/c", "property": "effective masses", "method": {"name": "r²SCAN without spin–orbit coupling or phonons, as the bare bands' conductivity masses, averaged over each edge's carriers at 300 K", "program": "The DFT code and BoltzTraP2 26.3.1"}, "notes": ["A carrier's mass is the harmonic mean over directions.", "The distance to the next band is the least at one k-point, among the states within 0.1 eV of the edge.", "A density-of-states mass is that of one band with both spins which would hold as many carriers.", "The moments are held in their order, which a real crystal may have lost at 300 K. Another order, even of nearly the same energy, can halve or double a heavy mass.", "Values are capped at 50 mₑ. A heavier mass is only rough, and the interpolation's noise can make it far too light.", "Coordinates of k are in the reciprocal axes of the conventional cell.", "The remaining notes are on the crystal's structure and ground state.", "r²SCAN can choose the wrong magnetic order, or give one to a crystal that really has none."], "caution": "Some of these results are doubtful; see the notes after them.", "values": {"electron_mass_mₑ": 9.0, "electron_masses_by_direction_mₑ": {"along b": 4.5, "along c": 9.4, "normal to the bc plane": "over 50"}, "electron_density_of_states_mass_mₑ": 7.8, "effective_density_of_conduction_states_at_300_K_per_cm3": 5.5e+20, "conduction_bottom_at": "Γ", "distance_to_the_next_conduction_band_of_its_spin_eV": 0.0, "distance_to_the_conduction_bottom_of_the_other_spin_eV": 2.5, "hole_mass_mₑ": 3.2, "hole_masses_by_direction_mₑ": {"along b": 2.5, "at 21° from the normal to the bc plane": 2.8, "at 21° from c": 5.9}, "hole_density_of_states_mass_mₑ": 1.9, "effective_density_of_valence_states_at_300_K_per_cm3": 6.5e+19, "valence_top_at": "zone-boundary point k = (0.5, 0, 0)", "distance_to_the_next_valence_band_of_its_spin_eV": 0.19, "distance_to_the_valence_top_of_the_other_spin_eV": 0.74}, "structure": {"cell": {"a": 5.729, "b": 8.821, "c": 6.011, "beta": 116.66}, "sites": [["Sr", "4e", 0.3287, 0.1048, 0.6614], ["Cu", "2a", 0, 0, 0], ["B", "4e", 0.1971, 0.7481, 0.3395], ["O", "4e", 0.0353, 0.1865, 0.1853], ["O", "4e", 0.2059, 0.5941, 0.8186], ["O", "4e", 0.4114, 0.6631, 0.3844]], "relaxed_in": "r²SCAN", "starting_structure": "a measured one from the Crystallography Open Database"}, "ground_state": {"method": "r²SCAN", "program": "dft", "energy_above_hull_meV_per_atom": 0, "magnetic_order": "ferromagnetic", "kind_of_order_is_decided_in_this_method": false}, "notes_on_the_results": {"notes": ["Electrons, whose edge lies at Γ: 4.54 mₑ along b, 9.39 along c and 200 normal to the bc plane, with a harmonic mean of 9.05. Their density-of-states mass, that of one band with both spins which would hold as many carriers as all their valleys do, is 7.81 mₑ. At the edge's own wavevector, the next band of its spin lies 0.11 eV higher. Among the states within 0.1 eV of the edge, that vertical distance falls to zero. The other spin's edge lies about 2.50 eV higher.", "HSE06 puts the conduction bottom at zone-boundary point k = (0.5, 0, 0), so the electrons' masses may differ from these.", "The gap of these bands, 1.56 eV, is well under HSE06's, 3.76, but HSE06 can overstate the gaps of such compounds, so either may be the nearer.", "The remaining notes are on the crystal's structure and ground state.", "The magnetic order is undecided, since the lowest states are too close to rank with confidence.", "The gap depends on the order: in r²SCAN and on the same k-points, another state, with opposed spins and no net moment, has a gap that is 0.13 eV wider.", "Without a U, the gap in r²SCAN of a compound with moments on an open d shell can be several times too narrow."], "on_the_method": {"known_error": "We have no test on magnets or on bands as narrow as its electrons' and holes', whose masses depend strongly on the functional, and whose real carriers often hop as small polarons."}}, "run_times": {"this_property": ["r²SCAN single point with band energies, 6 runs (22 atoms, 144 k-points, spin-polarised): from 24 s (bands at 72 k-points) to 2.3 min (bands at 281 k-points) on 16 vCPUs, summing to 6.2 min.", "BoltzTraP2, band interpolation and Boltzmann transport (22 atoms, 4 bands, 389 irreducible k-points): 5 s on 4 vCPUs (AMD EPYC).", "Together these used 1.7 vCPU-hours."]}}